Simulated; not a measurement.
{"formula": "TiV8Mo3", "space_group": "P3m1", "property": "plasma frequency and Fermi velocity", "method": {"name": "r²SCAN", "program": "The DFT code and BoltzTraP2 26.3.1", "known_error": "In our tests on 28 metals, its plasma frequencies missed the measured ones by 13% in the median and were mostly too high, most of all in the magnets Fe and FeSn, at 1.7 and 2.6 times the measured."}, "notes": ["BoltzTraP2 interpolated the bands from 161 irreducible k-points. The sums over the Fermi surface are at 300 K, without spin–orbit coupling. The plasma frequency is Drude's, unscreened. All electrons are taken to have one mean free path λ, which isn't calculated. Correlations that make electrons heavier are left out."], "values": {"plasma_frequency_eV": 3.13, "rms_fermi_velocity_1e5_m_per_s": 3.11, "resistivity_times_mean_free_path_1e-16_ohm_m2": 16.1, "lowest_plasma_frequency_eV": 2.07, "highest_plasma_frequency_eV": 3.55, "resistivity_times_mean_free_path_along_best_axis_1e-16_ohm_m2": 12.9, "resistivity_times_mean_free_path_along_worst_axis_1e-16_ohm_m2": 32.2}, "structure": {"cell": {"a": 4.972, "c": 7.989}, "sites": [["Ti", "1a", 0, 0, 0], ["V", "1b", "1/3", "2/3", 0.0629], ["V", "1b", "1/3", "2/3", 0.5631], ["V", "3d", 0.1639, 0.8361, 0.3149], ["V", "3d", 0.5027, 0.4973, 0.8113], ["Mo", "1a", 0, 0, 0.6231], ["Mo", "1c", "2/3", "1/3", 0.1226], ["Mo", "1c", "2/3", "1/3", 0.5027]], "relaxed_in": "r²SCAN", "starting_structure": "a calculated one from the Alexandria database"}, "ground_state": {"method": "r²SCAN", "program": "dft", "energy_above_hull_meV_per_atom": 74, "magnetic_order": "none"}, "notes_on_the_results": {"notes": ["The plasma frequency is 3.55 eV in the ab plane and 2.07 along c, with a root mean square of 3.13. On their own k-mesh, these sums have 0.55 states per eV and atom at the Fermi level.", "The resistivity times λ is 12.9 × 10⁻¹⁶ Ω m² in the ab plane and 32.2 along c, with a harmonic mean of 16.1."]}, "run_times": {"this_property": ["r²SCAN single point with band energies (12 atoms, 320 k-points, bands at 54 k-points): 33 s on 4 vCPUs (Intel Xeon).", "r²SCAN single point with band energies, 2 runs (12 atoms, 320 k-points): 21 s (bands at 161 k-points) and 64 s (bands at 320 k-points) on 16 vCPUs (Intel Xeon).", "BoltzTraP2, band interpolation and Boltzmann transport, 2 runs (12 atoms): 4 s (8 bands, 54 irreducible k-points) and 4 s (9 bands, 161 irreducible k-points) on 4 vCPUs (AMD EPYC).", "Together these used 25 vCPU-minutes."]}}